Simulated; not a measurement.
{"formula": "Ba2Cu2SbO6", "space_group": "C2/m", "property": "magnetic ground state among collinear orders", "method": {"name": "r²SCAN", "program": "dft", "known_error": "On oxides and halides that come out as metals without a U in our tests, it told rightly whether a magnet has a net moment or is an antiferromagnet in 25 of 44, and gave moments to 32 of 38 that have no magnetic order. Its competing phases and elements may have used any of our builds. Put on one zero, their energies agreed within 0.13 meV per atom in nine of ten, but about one magnetic run in fifty ended in another state."}, "notes": ["The moments are spins alone, and a site's is that within a sphere whose radius is about 0.4 of its atom's shortest bond.", "A label such as O2 counts that element's sites, in the structure's order.", "The values with spin–orbit coupling rest on a further run, with no atom moved and the spins started along c. All the others leave it out.", "r²SCAN binds monovalent Cu in oxides too weakly against divalent Cu and the metal, by about 0.1 eV for each Cu atom in our test against measurement. So it makes Cu₂O unstable against CuO and Cu, though the real one is stable.", "Without a U, r²SCAN can turn an insulating oxide or halide with moments into a metal.", "r²SCAN can give a metal moments that are too large, or that the real one lacks, and can choose the wrong order."], "caution": "Some of these results are doubtful; see the notes after them.", "values": {"magnetic_order": "ferromagnetic", "kind_of_order_is_decided_in_this_method": false, "net_moment_μB_per_formula_unit": 1.0, "magnetisation_T": 0.072, "site_moments_μB": {"Cu": 0.33, "O2": 0.06, "O1": 0.05}, "spin_polarisation_at_fermi_level_percent": -100, "whole_band_gap_of_the_insulating_spin_eV": 1.58, "with_spin_orbit": {"sizes_of_spin_moments_μB": {"Cu": 0.33}, "net_spin_moment_μB_per_formula_unit": 1.0}, "without_it_on_the_same_k_points": {"sizes_of_spin_moments_μB": {"Cu": 0.33}, "net_spin_moment_μB_per_formula_unit": 1.0}, "list_of_orders_from_another_structure_or_filling": [{"order": "spins opposed in none of the Cu–Cu pairs at 2.64 Å and 1/3 at 4.34 Å", "energy_meV_per_magnetic_atom": -19.5}, {"order": "spins opposed in all of the Cu–Cu pairs at 2.64 Å and 1/3 at 4.34 Å", "energy_meV_per_magnetic_atom": -19.4}, {"order": "spins opposed in none of the Cu–Cu pairs at 2.64 Å and 2/3 at 4.34 Å", "energy_meV_per_magnetic_atom": -17.9}, {"order": "spins opposed in all of the Cu–Cu pairs at 2.64 Å and 2/3 at 4.34 Å", "energy_meV_per_magnetic_atom": -17.8}, {"order": "parallel spins", "energy_meV_per_magnetic_atom": 0}]}, "structure": {"cell": {"a": 10.319, "b": 5.809, "c": 6.256, "beta": 120.52}, "sites": [["Ba", "4i", 0.2217, 0, 0.6878], ["Cu", "4i", 0.4307, 0, 0.2551], ["Sb", "2a", 0, 0, 0], ["O", "4i", 0.2211, 0, 0.1323], ["O", "8j", 0.0383, 0.233, 0.2631]], "relaxed_in": "r²SCAN", "starting_structure": "a calculated one from the Alexandria database"}, "ground_state": {"method": "r²SCAN", "program": "dft", "energy_above_hull_meV_per_atom": 65}, "notes_on_the_results": {"notes": ["By their coarse meshes of k-points, the list's energies can be several meV off.", "The runs in the list of orders had another structure, spin state or filling of the orbitals than the ground state, so their energies don't measure the coupling of its spins.", "The polarisation is averaged over about 0.1 eV, and is negative since it favours the minority spin.", "The crystal's relaxation began in space group R-3m with 11 atoms in the primitive cell, and didn't keep that symmetry.", "The magnetic order is undecided, since the lowest states are too close to rank with confidence. One of them has opposed spins and no net moment, and the values are for another.", "This is the lowest state found from 13 collinear starts. The list's distances and energies, per Cu, are from rougher runs with fewer k-points, on the structure to which parallel spins first relaxed. With the two compared states relaxed and with the full k-points, the best other state lies 0.7 meV per Cu higher. The list leaves out further states, from +0.2 up.", "Parallel spins gain 79 meV per Cu on leaving the crystal's symmetry, under which the electrons share a degenerate level's orbitals equally. That comes from filling some of those orbitals rather than others, together with the distortion, and mostly from the filling if the atoms hardly move.", "The ground state's Fermi level lies about 0.4 eV below a gap of about 0.7 eV, with 1 hole between them for every 11 atoms. It is a half-metal, with its gap in the majority spin."]}}